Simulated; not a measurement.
{"formula": "Ba2Ag4SnBi3", "space_group": "P-4m2", "property": "optical response and colour of a metal", "method": {"name": "r²SCAN+rVV10", "program": "dft", "known_error": "In our tests on 21 metals, its reflectance near 633 nm missed the measured one by 4 percentage points in the median, but by 19 to 28 in copper, TiN and AuAl₂, and in an earlier test by 38 in VN."}, "notes": ["The spectrum is that of independent particles, without local fields or spin–orbit coupling. The free electrons' damping isn't calculated, but taken as 0.1 eV. The transitions between bands are smeared by 0.1 eV, and their lifetimes, which would smooth peaks and dips, are left out.", "A reflectance is a flat surface's at normal incidence, and the colour is that of its mirror reflection in daylight. They and ε are means over polarisations. The film is free-standing and has that mean ε, and the sunlight is AM1.5G. The sphere is far smaller than the wavelength, and a value for a range is a mean over photon energy. The dip is the lowest clear local minimum from 390 to 750 nm, and its place is only rough.", "r²SCAN+rVV10 puts the filled d bands of Ag too high, so any transitions from them begin too low, in a true metal by some tenths of an eV.", "The lowest plasmon is taken as the first energy at which ε₁ rises through zero with an ε₂ under 2, or under 5 if that zero is sharp. The strongest peak of energy loss can lie far higher. Over 8 eV ε₁ often grazes zero, so the plasmon can be many eV wide, and another zero could have counted. Its energy hasn't been tested against measurement."], "structure": {"cell": {"a": 4.856, "c": 11.952}, "sites": [["Ba", "2g", 0, 0.5, 0.2414], ["Ag", "1a", 0, 0, 0], ["Ag", "1b", 0.5, 0.5, 0], ["Ag", "2g", 0, 0.5, 0.6317], ["Sn", "1c", 0.5, 0.5, 0.5], ["Bi", "1d", 0, 0, 0.5], ["Bi", "2g", 0, 0.5, 0.8667]], "relaxed_in": "r²SCAN+rVV10", "starting_structure": "a calculated one from the Alexandria database"}, "values": {"unscreened_plasma_energy_of_free_electrons_eV": 3.19, "least_unscreened_plasma_energy_over_polarisations_eV": 1.88, "polarisation_of_plasmon_and_onset": "across c", "lowest_plasmon_eV": 10.81, "interband_onset_eV": null, "reflectance_percent": {"450 nm": 44, "550 nm": 43, "633 nm": 39, "650 nm": 38}, "permittivity_at_633_nm": {"ε1": 6.2, "ε2": 13}, "dip_in_reflectance": {"wavelength_nm": 670, "reflectance_percent": 38}, "interband_ε2": {"0.5 eV": 59, "0.75 eV": 23, "1 eV": 14, "1.25 eV": 10, "1.5 eV": 7.7, "2 eV": 13, "3 eV": 14, "5 eV": 6.1}, "colour_CIELAB": {"L*": 71, "a*": -2, "b*": -3, "C*": 3}, "sunlight_absorbed_by_an_opaque_piece_percent": 48, "daylight_through_a_10_nm_film_percent": 32, "width_of_hyperbolic_range_eV": 0.13, "absorption_of_a_small_sphere_in_water_um2_per_um3": {"400 to 700 nm": 16, "700 to 1350 nm": 9.9}, "mean_interband_ε2_from_800_to_2500_nm": 18}, "ground_state": {"method": "r²SCAN+rVV10", "program": "dft", "energy_above_hull_meV_per_atom": 24, "magnetic_order": "none"}, "notes_on_the_results": {"notes": ["The free electrons' plasma energy is 3.19 eV (3.7 across c and 1.9 along c). The plasmon is given for light polarised across c, where the crystal conducts best. That polarisation's ε₁ first rises through zero at 1.73 eV, but with an ε₂ of 7.1 that is too damped to count as a plasmon. The lowest zero that is sharp, or has little loss, is the plasmon at 10.81 eV.", "Up to 8 eV, the mean ε₂ of the transitions between bands has a local peak of 14 at 2.9 eV. For light polarised across c, the ε₂ of the transitions between bands is already over 1 at 0.3 eV, the lowest energy that is looked at, so no onset is given. A clear window, in which it stays under 1 just above the plasmon, is looked for only where the plasmon lies under 5 eV.", "At 633 nm, by axis, ε is 4.0 + 8.6i across c and 11 + 21i along c. Depending on the polarisation, it reflects 34% across c and 50% along c, a contrast of 16 points.", "Between 0.5 and 5 eV, a small sphere of it in water absorbs with its most prominent peak at 1.62 eV, where its cross-section for each volume is 17 μm² per μm³ and ε is −2.5 + 7.1i for the polarisation that absorbs most. By 5 eV that cross-section has risen further, to 85. The sphere's plasmon needs ε₁ near −3.5 and a small ε₂.", "From 1.26 eV to 1.39 eV the crystal is hyperbolic: ε₁ is negative for one polarisation and positive for another, and in both larger in size than ε₂. The loss matters least at 1.28 eV, where ε is −12 + 11i across c and 8.7 + 8.0i along c. Its lower end is set by the positive ε₁, and just beyond it ε is 8.1 + 8.2i along c. Its upper end is set by the negative ε₁, and just beyond it ε is −8.8 + 8.8i across c."]}, "run_times": {"this_property": ["r²SCAN+rVV10 single point with independent-particle optics (10 atoms, 256 k-points, 128-point k-mesh for the optics, 165 bands, k·p interpolation between the k-points): 2.1 min on 4 vCPUs (AMD EPYC)."]}}